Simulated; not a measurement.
{"formula": "YBi3", "space_group": "Pmm2", "property": "electric field gradients and quadrupole couplings", "method": {"name": "r²SCAN+rVV10", "program": "dft", "known_error": "In our tests on 74 crystals, 83 quadrupole couplings of various elements lay typically 10% from the measured ones, and within 25% four times in five, though small ones can be far off."}, "notes": ["The gradients are for atoms at rest. Vzz is the tensor's principal value of largest size. A coupling is the size of eQVzz/h, for the isotope's tabulated quadrupole moment Q (Stone, IAEA, INDC(NDS)-0833, 2021, and for Bi arXiv:2503.19488). A site's number counts its element's sites in the structure's order. The gradients are calculated with harder PAW data than usual, which can change the gradients at elements other than Bi by about a tenth.", "Spin–orbit coupling is left out, which can move the gradients at and beside Bi. In our tests it moved some heavy elements' by next to nothing, and Bi's in Bi₂Se₃ by over half."], "caution": "Some of these results are doubtful; see the notes after them.", "values": {"sites": {"Y": {"Vzz_1e21_V_per_m2": -0.86, "asymmetry": 0.51}, "Bi1": {"Vzz_1e21_V_per_m2": -96.5, "asymmetry": 0.16, "Vzz_axis": "along b (towards a neighbouring Y)", "isotope": "209Bi", "quadrupole_coupling_size_MHz": 984, "highest_NQR_line_MHz": 164}, "Bi2": {"Vzz_1e21_V_per_m2": 79.2, "asymmetry": 0.17, "Vzz_axis": "along b", "isotope": "209Bi", "quadrupole_coupling_size_MHz": 809, "highest_NQR_line_MHz": 134}, "Bi3": {"Vzz_1e21_V_per_m2": 26.1, "asymmetry": 0.57, "Vzz_axis": "along b", "isotope": "209Bi", "quadrupole_coupling_size_MHz": 267, "highest_NQR_line_MHz": 43.2}}}, "structure": {"cell": {"a": 4.518, "b": 6.297, "c": 4.611}, "sites": [["Y", "1a", 0, 0, 0], ["Bi", "1b", 0, 0.5, 0.1383], ["Bi", "1c", 0.5, 0, 0.5101], ["Bi", "1d", 0.5, 0.5, 0.6976]], "relaxed_in": "r²SCAN+rVV10", "starting_structure": "a calculated one from the Alexandria database"}, "ground_state": {"method": "r²SCAN+rVV10", "program": "dft", "energy_above_hull_meV_per_atom": 83, "magnetic_order": "none"}, "notes_on_the_results": {"notes": ["By Löwdin's projections, Bi1's p orbital along the axis of Vzz holds 1.44 electrons, and the two across it 1.00 each on average; Bi2's p orbital along the axis of Vzz holds 1.01 electrons, and the two across it 1.39 each on average; Bi3's p orbital along the axis of Vzz holds 0.96 electrons, and the two across it 1.02 each on average. These counts move charge from anions to cations, so they compare only between sites with like neighbours, and to about 0.03 electron. In our tests such counts followed large changes of a gradient, but not always those of about 10%.", "At Y, a coarser mesh of k-points may change the gradient by up to a quarter, or by 0.04 × 10²¹ V/m² where it is small.", "The remaining notes are on the crystal's structure and ground state.", "Spin–orbit coupling takes the ground state's density of states at the Fermi level from 0.08 to 0.14 per eV per atom."]}, "run_times": {"this_property": ["r²SCAN+rVV10 single point with electric field gradients, 2 runs (4 atoms, 800 eV cutoff): 52 s (2,970 k-points) and 1.7 min (7,344 k-points) on 16 vCPUs (AMD EPYC).", "r²SCAN+rVV10 single point (4 atoms, 1,584 k-points): 16 s on 16 vCPUs (AMD EPYC).", "Together these used 46 vCPU-minutes."]}}